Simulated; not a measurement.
{"formula": "Pd9CuSb2", "space_group": "P4/mmm", "property": "orbital make-up of the electronic states", "method": {"name": "r²SCAN, with Löwdin's projections of the states", "program": "our DFT code", "known_error": "In our tests on 61 crystals, our DFT code and VASP agreed within 0.05 eV on a centre and 1 point on a share nine times in ten, but another choice of orbitals often changes a share by 10 to 60% of itself, and typically moves a centre by 0.1 eV, or by 0.3 for an early metal's d and 0.7 for a metal's p."}, "notes": ["Our DFT code projects the states on free atoms' orbitals, made orthogonal by Löwdin's method, and our own script averages over energy, so counts and shares are approximate.", "A shell's centre is the mean energy of the middle 80% of its filled states, over all its element's atoms, and its marks are the means around their 10% and 90% points. Its count includes its share of the bonds, so a formally empty shell has one too.", "Energies are from the Fermi level, and states are counted down to −12 eV, or −17 for Sb 5s and Sb 5p. A shell may have gaps between its marks, so its centre is a mean and needn't be a level. Weight in a distant band can pull a mark far out, and the centre too.", "Densities of states are of both spins, and are converged to about 5%, except beside narrow peaks and in dips. Those at the Fermi level are averaged over about 0.1 eV, so beside a steep edge they take in its tail.", "The rest of the states lies in shells that aren't named, such as most elements' outer s, or in no orbital, as between the atoms. Most metals' empty p shells aren't projected on, so their neighbours' counts and shares take in part of that weight.", "These states are calculated without spin–orbit coupling, which would split Sb 5p."], "structure": {"cell": {"a": 3.982, "c": 11.759}, "sites": [["Pd", "1a", 0, 0, 0], ["Pd", "2e", 0, 0.5, 0.5], ["Pd", "2g", 0, 0, 0.3327], ["Pd", "4i", 0, 0.5, 0.1584], ["Cu", "1c", 0.5, 0.5, 0], ["Sb", "2h", 0.5, 0.5, 0.3198]], "relaxed_in": "r²SCAN", "starting_structure": "a calculated one from the Alexandria database"}, "values": {"filled_shells": {"Pd 4d": {"electrons_per_atom": 9.4, "centre_eV": -2.71, "lower_mark_eV": -4.8, "upper_mark_eV": -0.8}, "Cu 3d": {"electrons_per_atom": 9.8, "centre_eV": -1.9, "lower_mark_eV": -3.4, "upper_mark_eV": -0.8}, "Sb 5s": {"electrons_per_atom": 1.6, "centre_eV": -9.83, "lower_mark_eV": -11.4, "upper_mark_eV": -1.5}, "Sb 5p": {"electrons_per_atom": 3.0, "centre_eV": -4.85, "lower_mark_eV": -6.4, "upper_mark_eV": -1.5}}, "states_at_the_fermi_level_per_eV_per_atom": 0.59, "mean_states_per_eV_per_atom_in_ranges_from_the_fermi_level": {"−1.5 to 0 eV": 1.36, "−0.3 to 0 eV": 0.85, "0 to 0.3 eV": 0.34, "0 to 1.5 eV": 0.37}, "shares_at_the_fermi_level_percent": {"Pd 4d": 77, "Sb 5p": 6, "Cu 3d": 3, "Sb 5s": 2, "the rest": 12}, "states_at_the_fermi_level_per_eV_per_atom_of_its_element": {"Pd 4d": 0.61, "Cu 3d": 0.24, "Sb 5s": 0.066, "Sb 5p": 0.22}}, "ground_state": {"method": "r²SCAN", "program": "our DFT code", "energy_above_hull_meV_per_atom": 36, "magnetic_order": "none"}, "notes_on_the_results": {"notes": ["Within 1.5 eV of the Fermi level the density of states, per eV and atom and averaged over about 0.1 eV, is highest (2.19) at the lower end of that range. Within 1.5 eV of the Fermi level it is lowest (0.22) at +0.35 eV."]}, "run_times": {"this_property": ["Our DFT code, r²SCAN single point with density of states (12 atoms, 243 k-points, 1,734-point k-mesh for the density of states): 22 s on 16 vCPUs (AMD EPYC)."]}}